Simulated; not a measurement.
{"formula": "Cr3RhN", "space_group": "Pm-3m", "property": "magnetic moments under pressure", "method": {"name": "r²SCAN, from cells of slightly less and more volume with the shape and atoms relaxed, at 0 K", "program": "dft", "known_error": "In our tests of r²SCAN on three strongly magnetic metals, the net moment's fall with pressure was within 12% of the measured one in two of them, but three times too small in YFe₂, and in 29 crystals whose d ln m/d ln V was 1 or more, another meta-GGA found no magnetic order in half, and typically differed by a factor of two in the rest."}, "notes": ["r²SCAN can give V, Cr or Mn moments that are too large, or that the real metal lacks, and may then make it far too soft. In one test, on ten metals in which a third or more of the atoms were of those elements and had at least 1 μB, three bulk moduli were 24 to 43% below the measured ones, and the rest within 18%.", "The remaining notes are on the crystal's structure and ground state.", "A non-collinear magnetic order, of which none was calculated, may be lower.", "r²SCAN can give a metal moments that are too large, or that the real one lacks, and can choose the wrong order.", "r²SCAN puts the magnetic metals Cr, Fe and Co too low in energy beside many of their compounds, so this crystal's energy above the hull may be too high."], "caution": "The crystal's structure or ground state is in some doubt; see the notes after the results.", "structure": {"cell": {"a": 3.927}, "sites": [["Cr", "3c", 0, 0.5, 0.5], ["Rh", "1a", 0, 0, 0], ["N", "1b", 0.5, 0.5, 0.5]], "relaxed_in": "r²SCAN", "starting_structure": "a calculated one from the Materials Project"}, "values": {"log_moment_slope_with_log_volume": 1.27, "hydrostatic_bulk_modulus_GPa": 163}, "ground_state": {"method": "r²SCAN", "program": "dft", "energy_above_hull_meV_per_atom": 69, "magnetic_order": "antiferromagnetic"}, "notes_on_the_results": {"notes": ["With 2% less and more volume (steps of 0.02 in ln V), and the shape and atoms relaxed, in the same magnetic order, the pressure changes by +3.45 and −3.07 GPa, which is a bulk modulus of 163 GPa.", "The integral of the spin density's size, which is 1.83 μB per atom, changes by −2.52% when squeezed and by +2.56% when stretched, so d ln m/d ln V is 1.27.", "The remaining notes are on the crystal's structure and ground state.", "In its magnetic order, a distortion strains the crystal by up to 2.6%, which is averaged out in the structure that is given."]}, "run_times": {"this_property": ["r²SCAN relaxation in a fixed cell, 7 runs (10 atoms, 9×9×9 k-mesh, spin-polarised, 1 step): 9 to 11 s each on 16 vCPUs, summing to 70 s."]}}